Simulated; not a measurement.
{"formula": "Ag2SnTeS2", "space_group": "Cmc2_1", "property": "large polarons", "method": {"name": "r²SCAN+rVV10, by Fröhlich's model and Feynman's solution of it, from the band masses, the Born charges and the vibrations at Γ, with the response to a field in r²SCAN", "program": "dft", "known_error": "In our tests on six simple semiconductors and halides, the electrons' coupling lay within 20% of the value that follows from measurements in five (listed by Devreese, arXiv:cond-mat/0004497) and was half of it in CuCl (whose measured phonon we took from memory), and holes, edges of d or f bands and compounds of Pb, Bi or Po weren't tested."}, "notes": ["Spin–orbit coupling is left out. Where an edge is made of the levels of Sn or Te, other than s levels, it can change that carrier's mass severalfold, and the other values change with the mass.", "Masses are in electron masses, at the polar phonons' energy from each band edge, and α is the Fröhlich coupling. The model leaves out short-range forces, which can trap a carrier whatever its α.", "Here k is in the reciprocal vectors of the cell that is given.", "The remaining notes are on the crystal's structure and ground state.", "r²SCAN+rVV10 puts Cu's and Ag's filled d levels too high, so such a compound's gap is typically 0.6 to 1.1 eV too narrow, and can close."], "caution": "Some of these results are doubtful; see the notes after them.", "values": {"electron_frohlich_coupling": 0.211, "electron_polaron_binding_meV": 4.8, "electron_polaron_mass_m_e": 0.097, "hole_frohlich_coupling": 0.549, "hole_polaron_binding_meV": 12, "hole_polaron_mass_m_e": 0.59, "mean_longitudinal_polar_phonon_meV": 23}, "structure": {"cell": {"a": 12.358, "b": 7.323, "c": 7.091}, "sites": [["Ag", "8b", 0.1831, 0.1474, 0], ["Sn", "4a", 0, 0.3117, 0.4404], ["Te", "4a", 0, 0.3203, 0.8373], ["S", "8b", 0.1658, 0.1672, 0.3528]], "relaxed_in": "r²SCAN+rVV10", "starting_structure": "a calculated one from the Alexandria database"}, "ground_state": {"method": "r²SCAN+rVV10", "program": "dft", "energy_above_hull_meV_per_atom": 79, "magnetic_order": "none"}, "notes_on_the_results": {"notes": ["ε∞ is 9.03 and ε₀ is 11.9, and 1/ε∞ − 1/ε₀, as a mean over directions, is 0.0265. The longitudinal polar modes that screen most lie between 7 and 45 meV. One mean stands for them only roughly.", "Electrons, at Γ: the conductivity mass is 0.093, and α uses ⟨√m⟩² = 0.094. Summed over the polar modes, α is 0.21, and with a mean phonon of 23 meV the length √(ħ/2mω) is 42.3 Å. The polaron is bound by 4.8 meV, and its mass is 0.097.", "Holes, at Γ: the conductivity mass is 0.52, and α uses ⟨√m⟩² = 0.62, over 2 bands. Summed over the polar modes, α is 0.55, and with a mean phonon of 22 meV the length √(ħ/2mω) is 16.7 Å. The polaron is bound by 12.3 meV, and its mass is 0.59. With the band's anisotropy, the coupling is taken to add to the polaron's mass as α = 0.75 would in a round band. By direction and band, the masses run from about 0.092 to 3.1 or more, so one mass stands for them only roughly. Another valley at a point near k = (1, 0.32, 0), 0.13 eV further from the gap, is left out.", "The lowest vibration at Γ, at 19 cm⁻¹, is too near zero to tell whether the crystal would distort.", "With so narrow a calculated gap, ε∞ and a light band's mass can be far off, and the polarons' values with them."]}, "run_times": {"this_property": ["r²SCAN+rVV10 finite-difference Γ-point phonons with their ground state (12 atoms, 120 k-points): 4.5 min on 16 vCPUs (Intel Xeon).", "r²SCAN DFPT permittivity and Born charges with their ground state (12 atoms, 120 k-points, further k-points of its own for the field's response): 92 s on 16 vCPUs (AMD EPYC).", "r²SCAN+rVV10 single point with band energies (12 atoms, 72 k-points, bands at 56 k-points): 15 s on 16 vCPUs (Intel Xeon).", "r²SCAN+rVV10 single point with band energies, 3 runs (12 atoms, 72 k-points, bands at 7 k-points): 24 s each on 4 vCPUs (Intel Xeon), summing to 72 s.", "Together these used 1.7 vCPU-hours."]}}